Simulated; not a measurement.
{"formula": "Ba3PdAl10O20", "space_group": "C2/m", "property": "relaxed structure and formation energy", "method": {"name": "r²SCAN", "program": "dft", "known_error": "On oxides and halides in our tests, it missed measured formation enthalpies by 0.07 eV per atom and volumes by 1% on average. Its competing phases and elements may have used any of our builds. Put on one zero, their energies agreed within 0.13 meV per atom in nine of ten, but about one magnetic run in fifty ended in another state."}, "notes": ["A learned potential took the relaxation's first steps, and DFT finished it. No distortion of lower symmetry was looked for, except any that an order of spins or orbitals brings, so the crystal may be unstable against one.", "The hull is built from a list of measured and predicted phases of these elements, in the same method. Most of those were relaxed by a learned potential and then loosely by DFT, which in a few left the potential's cell as it was.", "In our tests the cohesive energies of 22 transition metals missed by 0.4 eV per atom on average, and a compound carries its elements' errors in proportion.", "A label such as Ba1 counts that element's sites, in the structure's order.", "The formation energy is relative to bcc Ba, fcc Pd (ferromagnetic in r²SCAN, unlike the real metal; the moments lower that metal by about 10 meV per Pd atom), fcc Al and O₂ molecules.", "Our list of phases has no other structure of this formula, so none was compared.", "In our tests on compounds of Rh, Ir, Pd, Pt or Au with oxygen or a halogen, the gap in r²SCAN was typically 30 to 50% narrower than HSE06's, which may itself be too wide."], "values": {"formation_energy_eV_per_atom": -3.089, "energy_above_hull_meV_per_atom": 0, "cohesive_energy_eV_per_atom": 6.12, "band_gap_eV": 2.54, "gap_is_direct": false, "least_direct_gap_eV": 2.57, "density_g_per_cm3": 4.35, "volume_Å3_per_atom": 12.44, "magnetic_order": "none", "dimensions_of_bonding": 3, "is_polar": false, "nearest_neighbours_Å": {"Al–O": 1.73, "Pd–O": 1.97, "Ba–O": 2.54}, "neighbours": {"Ba1": "8 O (2 at 2.69, 4 at 2.76 and 2 at 3.27 Å) [4 more O at 3.62 Å]", "Ba2": "9 O at 2.54 to 3.21 Å [1 more O at 3.36 Å]", "Pd": "6 O (2 at 1.97 and 4 at 1.99 Å) [PdO₆ octahedron, angles 81 to 99°]", "Al1": "6 O (2 at 1.90, 2 at 1.92 and 2 at 1.97 Å) [AlO₆ octahedron, angles 78 to 100°]", "Al2 and Al3": "4 O at 1.73 to 1.80 Å [AlO₄ tetrahedron, angles 102 to 116°]", "O1": "2 Al at 1.75 Å (129° apart) and 3 Ba (1 at 2.69, 1 at 3.27 and 1 at 3.36 Å)", "O2": "2 Al at 1.97 Å, 1 Pd at 1.97 Å and 1 Ba at 2.54 Å", "O3": "2 Al at 1.78 and 1.90 Å, 1 Pd at 1.99 Å and 1 Ba at 3.02 Å", "O4": "3 Al (2 at 1.80 and 1 at 1.92 Å)", "O5": "2 Al at 1.75 and 1.76 Å (123° apart) and 2 Ba at 2.76 Å", "O6": "2 Al at 1.73 and 1.74 Å (147° apart) and 2 Ba at 2.80 and 3.21 Å"}, "shortest_distances_of_other_pairs_Å": {"Pd–Al": 2.94, "Al–Al": 2.96, "Ba–Al": 3.45}, "lowest_mixture_of_other_formulas": [{"formula": "Ba7Al64O103", "space_group": "P-62m", "share_of_atoms": 0.476, "formation_energy_eV_per_atom": -3.324, "structure_is_from": "the Materials Project"}, {"formula": "Ba2Al6O11", "space_group": "Pnnm", "share_of_atoms": 0.377, "formation_energy_eV_per_atom": -3.328, "structure_is_by_analogy": true}, {"formula": "BaPdO3", "space_group": "P6_3cm", "share_of_atoms": 0.147, "formation_energy_eV_per_atom": -1.664, "structure_is_by_analogy": true}], "energy_above_that_mixture_meV_per_atom": -8}, "structure": {"cell": {"a": 15.597, "b": 11.328, "c": 5.031, "beta": 107.85}, "sites": [["Ba", "2a", 0, 0, 0], ["Ba", "4i", 0.2773, 0, 0.2553], ["Pd", "2b", 0, 0.5, 0], ["Al", "4h", 0, 0.3651, 0.5], ["Al", "8j", 0.1357, 0.287, 0.1647], ["Al", "8j", 0.147, 0.14, 0.6605], ["O", "4i", 0.1066, 0, 0.5331], ["O", "4i", 0.436, 0, 0.5967], ["O", "8j", 0.0702, 0.3753, 0.8817], ["O", "8j", 0.0855, 0.2553, 0.4344], ["O", "8j", 0.138, 0.1518, 0.999], ["O", "8j", 0.2387, 0.3563, 0.3085]], "relaxed_in": "r²SCAN", "before_relaxation": {"source": "a guess, made by putting other elements into another crystal's structure, and relaxing or resizing it with learned potentials", "space_group": "C2/m", "cell": {"a": 15.603, "b": 11.341, "c": 5.029, "beta": 107.97}, "sites": [["Ba", "2a", 0, 0, 0], ["Ba", "4i", 0.2772, 0, 0.2535], ["Pd", "2b", 0, 0.5, 0], ["Al", "4h", 0, 0.3651, 0.5], ["Al", "8j", 0.1359, 0.2868, 0.1652], ["Al", "8j", 0.1469, 0.1399, 0.6601], ["O", "4i", 0.1063, 0, 0.534], ["O", "4i", 0.4359, 0, 0.596], ["O", "8j", 0.0711, 0.3755, 0.8821], ["O", "8j", 0.0852, 0.2552, 0.4334], ["O", "8j", 0.1385, 0.1517, 0.9996], ["O", "8j", 0.2389, 0.3564, 0.3102]]}}, "notes_on_the_results": {"notes": ["Through its 8 O, Ba1 shares edges with 4 Ba and 4 Al, and corners with 8 Al. Through its 9 O, Ba2 shares edges with 3 Ba, 1 Pd and 6 Al, and corners with 1 Pd and 6 Al. Through its 6 O, Pd shares edges with 2 Ba and 4 Al, and corners with 2 Ba and 4 Al. Through its 6 O, Al1 shares edges with 2 Ba, 2 Pd and 1 Al, and corners with 6 Al (Al–O–Al 119 to 142°). Through its 4 O, Al2 shares an edge with 1 Ba, and corners with 3 Ba, 1 Pd and 5 Al (Al–O–Al 111 to 147°). Through its 4 O, Al3 shares edges with 2 Ba, and corners with 2 Ba and 5 Al (Al–O–Al 111 to 147°).", "The relaxed crystal is itself among the listed phases, one built by analogy with a form of Ba₃Al₁₀TiO₂₀.", "No moments survive from a start with parallel spins.", "The band gap is indirect, from the zone-boundary point k = (0, 0, 0.5) to the zone-boundary point k = (1, 0, −0.5). The least direct gap lies at the zone-boundary point k = (0.5, 0.5, −0.5). Here k is in the reciprocal axes of the conventional cell."]}, "run_times": {"relaxation_and_ground_state": ["The learned potential PET-MAD, first guess at the structure, which DFT may not use (34 atoms): 20 s on 4 vCPUs (AMD EPYC).", "r²SCAN single point, 2 runs (34 atoms): 9 s (24 k-points, spin-polarised) and 14 s (96 k-points) on 16 vCPUs (AMD EPYC).", "r²SCAN relaxation (34 atoms, 24 k-points, 4 steps): 10 s on 16 vCPUs (AMD EPYC).", "r²SCAN single point with band energies, 3 runs (34 atoms, 24 k-points): from 9 s (bands at 30 k-points) to 19 s (bands at 76 k-points) on 16 vCPUs (AMD EPYC), summing to 43 s.", "Together these used 22 vCPU-minutes."]}}